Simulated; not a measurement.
{"molecule": "AuCl(PF3)", "what": "How chloro(trifluorophosphine)gold ionises, takes up an electron and breaks into ions, in the gas", "formula": "AuClF3P", "ligands": {"PF3": "trifluorophosphine"}, "about": "Each species is calculated as one molecule in vacuum, in its lowest form found. Molecules are chosen to fill series, and some have never been made.", "series": ["The ions of MCl(PF3), in the gas", "The ions of AuClL (L neutral), in the gas", "Ions by the loss of Cl from MCl(PF3), in the gas", "Ions by the loss of Cl from AuClL (L neutral), in the gas", "Ions by the loss of PF3 from MCl(PF3), in the gas", "Ions by the loss of L from AuClL (L neutral), in the gas"], "method": {"program": "PySCF 2.15.1, with density fitting. Our own code converges most of its orbitals, by direct minimisation, moves the atoms, and does some of its sums in a faster order.", "structures": "Relaxed in ωB97X-D3(BJ) and def2-TZVP (def2-SVP on C and H past 12 atoms), with core potentials beyond Kr, and with diffuse s and p functions for an anion. Differences of its forces gave the harmonic vibrations. Hirshfeld's charges and spins rest on spherical, spin-restricted Hartree–Fock atoms in their ground configurations, with fractional fillings.", "search": "A neutral's shapes, conformers and spins were searched with the learned potential OrbMol-v2, and then with DFT. Each ion was relaxed in its likely spins, first in def2-SVP, from the neutral's structure, from forms that the potential proposed and, with up to 8 atoms, from stretched and bent ones. It's the lowest form that any start reached, even if its bonds changed. Other isomers weren't searched for, and may lie lower.", "energies": "Differences of single points on those structures, with all electrons and scalar relativity (X2C), in x2c-TZVPPall with diffuse s, p and d functions (on H, x2c-TZVPall with a diffuse s). Each electronic state is the lowest found in ωB97X-D3(BJ), and the other methods start from it. Open shells are unrestricted, and so is a singlet where that was found to lower it. The main method is ωB97M-V, whose VV10 term is added after convergence, and B2GP-PLYP is a double hybrid. Each species has the spin that is lowest in ωB97M-V, unless all three other functionals put another lower. PBE0, and r²SCAN more so, tend to spread a hole or an extra electron too widely, which makes such ions too stable. An anion counts only if it holds its electron, in ωB97M-V and at its own structure, since the energy of one that doesn't depends on the basis.", "CCSD(T)": "On BHandHLYP's determinant of the same state, in x2c-QZVPPall with diffuse s to f functions (on H, x2c-TZVPPall with diffuse s and p). The empty orbitals are cut to the natural ones with fillings over about 10⁻⁴, and MP2 adds the rest. The valence is correlated, with the outer core of groups 1 to 12 and the filled d shell of groups 13 and 14. It isn't extrapolated to a complete basis.", "shared_terms": "Every method's value includes the same spin–orbit shift, from two-component X2C with Boettger's screening, in a split-valence basis, with 30% exact and 70% non-collinear Slater exchange, whose spin part is scaled where a transition metal's spin would otherwise change. In tests that scaling itself lowered a state by up to 0.14 eV (2% of an ionisation energy), and which states had it isn't recorded. The shift can also miss much of a degenerate level's lowering, which matters most in small radicals of heavy metals. Adiabatic values and thresholds are for 0 K, with the same unscaled zero-point energies. Vertical ones have none. An affinity is positive where the anion lies below the neutral.", "neutrals_whose_search_was_refined_in_PBE0-D3(BJ)_in_dft": ["AuCl(PF3)", "AuCl", "PF3"]}, "checks_against_measurements": ["On 24 measured vertical ionisation energies of transition metals' compounds (d⁰ and d¹⁰ halides and oxides, metallocenes and two carbonyls), ωB97M-V is off by a mean of 0.22 eV (2.3%), which passes the limit of 5% that was set beforehand, as do its trends. It had no case like this one, so this counts as unchecked.", "On 23 measured adiabatic ionisation energies of transition metals' compounds (small oxides, carbonyls, Cp compounds and three monofluorides), ωB97M-V is off by a mean of 0.22 eV (2.9%), which passes the limit of 5% that was set beforehand, as do its trends. It had no case like this one, so this counts as unchecked.", "On 36 measured adiabatic electron affinities of transition metals' compounds (mostly oxides and carbonyls, with only two halides), ωB97M-V is off by a mean of 0.20 eV (9.8%), which passes the limit of 12% that was set beforehand, as do its trends. It had no case like this one, so this counts as unchecked.", "On 14 measured vertical detachment energies (two thirds of them of metal halides' closed-shell anions), ωB97M-V is off by a mean of 0.13 eV (2.7%), but that is too few to judge. It gave no value for 1 more. Its mean signed error is -2.0%, and its largest is 0.22 eV. Its differences between related molecules are 17% off, and 5 of the 5 that are clearly not zero have the right sign. The other methods' mean errors are PBE0-D3(BJ) 11.1% on 14, r²SCAN-D4 15.0% on 14, B2GP-PLYP-D3(BJ) 5.4% on 14, CCSD(T) 1.2% on 14.", "On 16 measured thresholds of dissociative ionisation (of halomethanes, three hydrides and three carbonyls), ωB97M-V is off by a mean of 0.25 eV (2.1%), which passes the limit of 3% that was set beforehand, as do its trends. It had no case like this one, so this counts as unchecked.", "Vertical affinities and the other thresholds have no check of their own."], "check_of_the_search": "120 of these molecules, of up to 25 atoms, were drawn at random and calculated again from other starts, with twice the search. Of 63 main-group ones, 59 kept their ionisation energies and adiabatic affinity within 0.05 eV (about 0.5% of an ionisation energy), and in 1 a value changed by over 0.2 eV or only one search found the ion. Of 57 with a transition metal, 54 kept their ionisation energies and adiabatic affinity within 0.05 eV (about 0.5% of an ionisation energy), and in none a value changed by over 0.2 eV or only one search found the ion.", "check_in_a_second_code": "Psi4 1.11 repeated ωB97M-V's single points for 56 small molecules drawn at random, from its own first guess and with no search for the electronic state. Of 99 adiabatic ionisation energies and affinities, 88 agree within 0.02 eV (about 0.2% of an ionisation energy, or 1% of an affinity), and 9 differ by over 0.1 eV. In 8 of those Psi4's total energies are the higher, as they would be if it stopped in a higher state. The median difference is 0.3 meV. ", "ionisation": {"vertical_ionisation_energy": {"eV": {"ωB97M-V": 10.35, "PBE0-D3(BJ)": 10.29, "r²SCAN-D4": 10.28, "B2GP-PLYP-D3(BJ)": 10.37, "CCSD(T)": 10.4}, "agreement": "They agree on its sign, and span 0.12 eV (1% of ωB97M-V's).", "of_which_eV": {"spin–orbit": -0.09}}, "adiabatic_ionisation_energy": {"eV": {"ωB97M-V": 10.2, "PBE0-D3(BJ)": 10.15, "r²SCAN-D4": 10.17, "B2GP-PLYP-D3(BJ)": 10.24, "CCSD(T)": 10.25}, "agreement": "They agree on its sign, and span 0.10 eV (1% of ωB97M-V's).", "of_which_eV": {"zero-point": -0.01, "spin–orbit": -0.08}}, "the_ion's_relaxation_from_the_neutral's_structure_in_ωB97M-V_eV": -0.15, "the_orbital_that_is_emptied_in_ωB97M-V": {"percent_on": {"Cl 3p": 87, "Au 5d": 9}, "rms_radius_Å": 1.5, "without_that_electron_it_is_a": "doublet"}}, "attachment": {"vertical_electron_affinity": {"eV": {"ωB97M-V": 0.23, "PBE0-D3(BJ)": 0.35, "r²SCAN-D4": 0.35, "B2GP-PLYP-D3(BJ)": 0.25, "CCSD(T)": 0.25}, "agreement": "They agree on its sign, and span 0.12 eV (52% of ωB97M-V's).", "of_which_eV": {"spin–orbit": 0.15}}, "adiabatic_electron_affinity": {"eV": {"ωB97M-V": 0.97, "PBE0-D3(BJ)": 1.09, "r²SCAN-D4": 1.15, "B2GP-PLYP-D3(BJ)": 0.96, "CCSD(T)": 0.89}, "agreement": "They agree on its sign, and span 0.26 eV (27% of ωB97M-V's).", "of_which_eV": {"zero-point": 0.07, "spin–orbit": -0.01}}, "anion's_vertical_detachment_energy": {"eV": {"ωB97M-V": 3.67, "PBE0-D3(BJ)": 3.82, "r²SCAN-D4": 3.73, "B2GP-PLYP-D3(BJ)": 3.79, "CCSD(T)": 3.8}, "agreement": "They agree on its sign, and span 0.15 eV (4% of ωB97M-V's).", "of_which_eV": {"spin–orbit": 0.0}}, "the_ion's_relaxation_from_the_neutral's_structure_in_ωB97M-V_eV": -0.83, "the_extra_electron's_orbital_in_the_relaxed_anion_in_ωB97M-V": {"percent_on": {"P 3p": 55, "F 2p": 23, "P 3s": 8, "Au 6s": 4, "beyond the free atoms' filled and partly filled shells": 4}, "rms_radius_Å": 1.8, "without_that_electron_it_is_a": "singlet"}}, "breaking": {"a_threshold_is": "The least energy that an electron has to bring, for two parts at rest in their lowest forms. An ion can appear later than that, since no barrier or rate of breaking is calculated, and attachment happens only at the molecule's resonances, which aren't calculated either. A negative threshold means that the step gives out energy. To break a bond into neutrals or an ion pair, an electron usually has to excite the molecule first, which can take several eV more than the energy given. Only the breaks that are listed were calculated, and another, such as one within a ligand or the loss of H2 or HX, may need less.", "breaks": [{"parts": [{"species": "Au(PF3)", "name": "(trifluorophosphine)gold", "spins": {"Au(PF3)": "doublet", "Au(PF3)⁺": "singlet", "Au(PF3)⁻": "singlet"}, "in_ωB97M-V_eV": {"adiabatic ionisation energy": 7.12, "adiabatic electron affinity": 1.9}}, {"species": "Cl", "name": "chlorine atom", "spins": {"Cl": "doublet", "Cl⁺": "triplet", "Cl⁻": "singlet"}, "in_ωB97M-V_eV": {"adiabatic ionisation energy": 12.99, "adiabatic electron affinity": 3.59}}], "thresholds": [{"bond dissociation energy at 0 K": "AuCl(PF3) → Au(PF3) + Cl", "eV": {"ωB97M-V": 4.53, "PBE0-D3(BJ)": 4.5, "r²SCAN-D4": 4.55, "B2GP-PLYP-D3(BJ)": 4.51, "CCSD(T)": 4.5}, "agreement": "They agree on its sign, and span 0.05 eV (1% of ωB97M-V's).", "of_which_eV": {"zero-point": -0.07, "spin–orbit": -0.02}}, {"dissociative ionisation": "e⁻ + AuCl(PF3) → Au(PF3)⁺ + Cl + 2 e⁻", "eV": {"ωB97M-V": 11.65, "PBE0-D3(BJ)": 11.74, "r²SCAN-D4": 11.94, "B2GP-PLYP-D3(BJ)": 11.75, "CCSD(T)": 11.71}, "agreement": "They agree on its sign, and span 0.29 eV (2% of ωB97M-V's).", "of_which_eV": {"zero-point": -0.03, "spin–orbit": 0.01}, "dissociation_energy_of_AuCl(PF3)⁺_into_these_in_ωB97M-V_eV": 1.44}, {"dissociative ionisation": "e⁻ + AuCl(PF3) → Au(PF3) + Cl⁺ + 2 e⁻", "eV": {"ωB97M-V": 17.52, "PBE0-D3(BJ)": 17.47, "r²SCAN-D4": 17.57, "B2GP-PLYP-D3(BJ)": 17.39, "CCSD(T)": 17.4}, "agreement": "They agree on its sign, and span 0.18 eV (1% of ωB97M-V's).", "of_which_eV": {"zero-point": -0.07, "spin–orbit": 0.01}, "dissociation_energy_of_AuCl(PF3)⁺_into_these_in_ωB97M-V_eV": 7.31}, {"dissociative attachment": "e⁻ + AuCl(PF3) → Au(PF3)⁻ + Cl", "eV": {"ωB97M-V": 2.63, "PBE0-D3(BJ)": 2.46, "r²SCAN-D4": 2.45, "B2GP-PLYP-D3(BJ)": 2.36, "CCSD(T)": 2.33}, "agreement": "They agree on its sign, and span 0.30 eV (11% of ωB97M-V's).", "of_which_eV": {"zero-point": -0.1, "spin–orbit": 0.0}, "dissociation_energy_of_AuCl(PF3)⁻_into_these_in_ωB97M-V_eV": 3.6}, {"dissociative attachment": "e⁻ + AuCl(PF3) → Au(PF3) + Cl⁻", "eV": {"ωB97M-V": 0.94, "PBE0-D3(BJ)": 0.98, "r²SCAN-D4": 0.98, "B2GP-PLYP-D3(BJ)": 1.0, "CCSD(T)": 0.97}, "agreement": "They agree on its sign, and span 0.06 eV (6% of ωB97M-V's).", "of_which_eV": {"zero-point": -0.07, "spin–orbit": 0.02}, "dissociation_energy_of_AuCl(PF3)⁻_into_these_in_ωB97M-V_eV": 1.92}, {"ion pair": "e⁻ + AuCl(PF3) → Au(PF3)⁺ + Cl⁻ + e⁻", "eV": {"ωB97M-V": 8.06, "PBE0-D3(BJ)": 8.22, "r²SCAN-D4": 8.36, "B2GP-PLYP-D3(BJ)": 8.24, "CCSD(T)": 8.19}, "agreement": "They agree on its sign, and span 0.30 eV (4% of ωB97M-V's).", "of_which_eV": {"zero-point": -0.03, "spin–orbit": 0.05}}]}, {"parts": [{"species": "AuCl", "name": "gold monochloride", "spins": {"AuCl": "singlet", "AuCl⁺": "doublet", "AuCl⁻": "doublet"}, "in_ωB97M-V_eV": {"adiabatic ionisation energy": 10.28, "adiabatic electron affinity": 2.02}}, {"species": "PF3", "name": "phosphorus trifluoride", "spins": {"PF3": "singlet", "PF3⁺": "doublet", "PF3⁻": "doublet"}, "in_ωB97M-V_eV": {"adiabatic ionisation energy": 11.4, "adiabatic electron affinity": -0.36}}], "thresholds": [{"bond dissociation energy at 0 K": "AuCl(PF3) → AuCl + PF3", "eV": {"ωB97M-V": 2.19, "PBE0-D3(BJ)": 2.4, "r²SCAN-D4": 2.65, "B2GP-PLYP-D3(BJ)": 2.46, "CCSD(T)": 2.37}, "agreement": "They agree on its sign, and span 0.46 eV (21% of ωB97M-V's).", "of_which_eV": {"zero-point": -0.07, "spin–orbit": 0.06}}, {"dissociative ionisation": "e⁻ + AuCl(PF3) → AuCl⁺ + PF3 + 2 e⁻", "eV": {"ωB97M-V": 12.47, "PBE0-D3(BJ)": 12.67, "r²SCAN-D4": 12.92, "B2GP-PLYP-D3(BJ)": 12.85, "CCSD(T)": 12.76}, "agreement": "They agree on its sign, and span 0.45 eV (4% of ωB97M-V's).", "of_which_eV": {"zero-point": -0.08, "spin–orbit": -0.09}, "dissociation_energy_of_AuCl(PF3)⁺_into_these_in_ωB97M-V_eV": 2.26}, {"dissociative ionisation": "e⁻ + AuCl(PF3) → AuCl + PF3⁺ + 2 e⁻", "eV": {"ωB97M-V": 13.59, "PBE0-D3(BJ)": 13.58, "r²SCAN-D4": 13.67, "B2GP-PLYP-D3(BJ)": 13.72, "CCSD(T)": 13.71}, "agreement": "They agree on its sign, and span 0.14 eV (1% of ωB97M-V's).", "of_which_eV": {"zero-point": -0.04, "spin–orbit": 0.06}, "dissociation_energy_of_AuCl(PF3)⁺_into_these_in_ωB97M-V_eV": 3.38}, {"dissociative attachment": "e⁻ + AuCl(PF3) → AuCl⁻ + PF3", "eV": {"ωB97M-V": 0.17, "PBE0-D3(BJ)": 0.29, "r²SCAN-D4": 0.37, "B2GP-PLYP-D3(BJ)": 0.33, "CCSD(T)": 0.22}, "agreement": "They agree on its sign, and span 0.20 eV (118% of ωB97M-V's).", "of_which_eV": {"zero-point": -0.08, "spin–orbit": 0.04}, "dissociation_energy_of_AuCl(PF3)⁻_into_these_in_ωB97M-V_eV": 1.14}, {"dissociative attachment": "e⁻ + AuCl(PF3) → AuCl + PF3⁻", "eV": {"ωB97M-V": 2.55, "PBE0-D3(BJ)": 2.61, "r²SCAN-D4": 2.82, "B2GP-PLYP-D3(BJ)": 2.81, "CCSD(T)": 2.81}, "agreement": "They agree on its sign, and span 0.27 eV (11% of ωB97M-V's).", "of_which_eV": {"zero-point": -0.15, "spin–orbit": 0.06}, "dissociation_energy_of_AuCl(PF3)⁻_into_these_in_ωB97M-V_eV": 3.52}, {"ion pair": "e⁻ + AuCl(PF3) → AuCl⁻ + PF3⁺ + e⁻", "eV": {"ωB97M-V": 11.57, "PBE0-D3(BJ)": 11.47, "r²SCAN-D4": 11.4, "B2GP-PLYP-D3(BJ)": 11.59, "CCSD(T)": 11.55}, "agreement": "They agree on its sign, and span 0.19 eV (2% of ωB97M-V's).", "of_which_eV": {"zero-point": -0.05, "spin–orbit": 0.04}}]}], "notes": ["In ωB97M-V the lowest dissociative ionisation here is e⁻ + AuCl(PF3) → Au(PF3)⁺ + Cl + 2 e⁻, at 11.65 eV. It's the lowest in the other methods too.", "In ωB97M-V the lowest dissociative attachment here is e⁻ + AuCl(PF3) → AuCl⁻ + PF3, at 0.17 eV. It's the lowest in the other methods too."]}, "structures": [{"species": "AuCl(PF3)", "spin": "singlet", "in_ωB97X-D3(BJ)": {"parts": [{"part": "Au", "count": 1, "Hirshfeld_charge_e": 0.21}, {"part": "Cl", "count": 1, "distances_Å": {"Au–Cl": 2.251}, "Hirshfeld_charge_e": -0.36}, {"part": "PF3", "count": 1, "distances_Å": {"Au–P": 2.174}, "Hirshfeld_charge_e": 0.15}], "angles_degrees": {"Cl–Au–P": [180]}, "zero_point_energy_eV": 0.331, "harmonic_wavenumbers_cm⁻¹": "70 72 209 210 245 376 377 385 536 943 955 956", "atoms_Å": "Au 0.000 0.000 0.000; Cl -2.081 -0.112 0.849; F 3.143 -0.607 -0.045; P 2.011 0.106 -0.820; F 2.245 -0.475 -2.233; F 2.646 1.505 -0.996"}}, {"species": "AuCl(PF3)⁺", "spin": "doublet", "⟨S²⟩_in_ωB97M-V": 0.75, "starts_relaxed": {"by the learned potential": 22, "by DFT": 5}, "in_ωB97X-D3(BJ)": {"parts": [{"part": "Au", "count": 1, "Hirshfeld_charge_e": 0.35, "Hirshfeld_spin": 0.12}, {"part": "Cl", "count": 1, "distances_Å": {"Au–Cl": 2.294}, "Hirshfeld_charge_e": 0.26, "Hirshfeld_spin": 0.87}, {"part": "PF3", "count": 1, "distances_Å": {"Au–P": 2.265}, "Hirshfeld_charge_e": 0.39, "Hirshfeld_spin": 0.01}], "angles_degrees": {"Cl–Au–P": [178]}, "zero_point_energy_eV": 0.32, "harmonic_wavenumbers_cm⁻¹": "20 43 166 184 214 266 358 368 525 966 1030 1031", "atoms_Å": "Au 0.000 0.000 0.000; Cl -2.108 -0.079 0.902; F 3.175 -0.569 -0.001; P 2.102 0.120 -0.836; F 2.275 -0.502 -2.217; F 2.647 1.532 -1.010"}}, {"species": "AuCl(PF3)⁻", "spin": "doublet", "⟨S²⟩_in_ωB97M-V": 0.75, "starts_relaxed": {"by the learned potential": 18, "by DFT": 5}, "in_ωB97X-D3(BJ)": {"parts": [{"part": "Au", "count": 1, "Hirshfeld_charge_e": 0.05, "Hirshfeld_spin": 0.09}, {"part": "Cl", "count": 1, "distances_Å": {"Au–Cl": 2.323}, "Hirshfeld_charge_e": -0.49, "Hirshfeld_spin": 0.02}, {"part": "PF3", "count": 1, "distances_Å": {"Au–P": 2.262}, "Hirshfeld_charge_e": -0.56, "Hirshfeld_spin": 0.89}], "angles_degrees": {"Cl–Au–P": [180]}, "zero_point_energy_eV": 0.259, "harmonic_wavenumbers_cm⁻¹": "72 74 144 184 195 318 347 413 433 534 653 810", "atoms_Å": "Au 0.000 0.000 0.000; Cl -2.277 -0.297 0.350; F 2.881 -0.873 0.701; P 2.219 0.298 -0.325; F 2.764 -0.539 -1.585; F 2.249 1.695 -1.279"}}], "run_times": ["ωB97X-D3(BJ) relaxations of a neutral species, with its vibrations, and its single points in four functionals and with spin–orbit coupling, and its ions at that structure, its Hartree–Fock orbitals and its dipole in small fields, in PySCF, 2 runs (5 to 6 atoms): 450 to 670 s each on 8 vCPUs (AMD EPYC).", "CCSD(T) in a quadruple-zeta basis, in PySCF, 6 runs (6 atoms): 927 to 3,979 s each on 32 vCPUs (AMD EPYC, Intel Xeon).", "search over the ions' shapes, conformers and spins, with the learned potential OrbMol-v2, 3 runs (4 to 6 atoms): 19 to 24 s each on 4 vCPUs (AMD EPYC).", "ωB97X-D3(BJ) relaxations of a cation, with its vibrations, and its single points in four functionals and with spin–orbit coupling, in PySCF, 2 runs (5 to 6 atoms): 173 to 426 s each on 8 vCPUs (AMD EPYC).", "ωB97X-D3(BJ) relaxations of an anion, with its vibrations, and its single points in four functionals and with spin–orbit coupling, in PySCF, 2 runs (5 to 6 atoms): 469 to 810 s each on 8 vCPUs (AMD EPYC, Intel Xeon).", "search over shapes, conformers and spins, with the learned potential OrbMol-v2 (5 atoms): 18 s on 4 vCPUs (AMD EPYC).", "CCSD(T) in a quadruple-zeta basis, in PySCF, 6 runs (5 atoms): 258 to 1,882 s each on 16 vCPUs (AMD EPYC).", "ωB97X-D3(BJ) relaxations of a neutral species, with its vibrations, and its single points in four functionals and with spin–orbit coupling, and its ions at that structure, its Hartree–Fock orbitals and its dipole in small fields, in PySCF, 3 runs (1 to 4 atoms): 20 to 180 s each on 4 vCPUs (AMD EPYC).", "CCSD(T) in a quadruple-zeta basis, in PySCF, 3 runs (1 atoms): 6 to 10 s each on 4 vCPUs (AMD EPYC).", "ωB97X-D3(BJ) relaxations of a cation, with its vibrations, and its single points in four functionals and with spin–orbit coupling, in PySCF, 3 runs (1 to 4 atoms): 14 to 216 s each on 4 vCPUs (AMD EPYC).", "ωB97X-D3(BJ) relaxations of an anion, with its vibrations, and its single points in four functionals and with spin–orbit coupling, in PySCF, 3 runs (1 to 4 atoms): 13 to 226 s each on 4 vCPUs (AMD EPYC).", "CCSD(T) in a quadruple-zeta basis, in PySCF, 6 runs (2 to 4 atoms): 95 to 229 s each on 8 vCPUs (AMD EPYC, Intel Xeon)."]}